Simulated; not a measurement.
{"material": "amorphous SiO₂/largely crystalline HfO₂ with an oxide layer of Ra", "family": "dipole layers between amorphous silica and largely crystalline hafnia", "design": {"dopant": "Ra", "codopant": null, "share": 50}, "added_cations_1e14_per_cm2": {"Ra": 7.26}, "method": "Learned potentials made this structure. NEP89 quenched the two films, and PET-MAD relaxed them, and then, with every mass set to 25 u, melted the middle of the stack at 5000 K, held it at 3200 K for 4.5 ps, cooled it to 1400 K in 9 ps and then to 100 K, and relaxed it. r²SCAN at 500 eV (PAW, Γ point, dipole correction) then relaxed it for up to 12 steps, towards 0.12 eV/Å. Atoms tagged 0 stayed where the potentials put them, and those tagged 2 moved as one body. The undoped stacks' and crystalline oxides' values were calculated beforehand in the DFT code, with the same PAW files. A threshold shift is the vacuum step of a blank, which is the same stack with a layer of HfO₂, less this stack's.", "check_against_measurements": "This method missed its check: for six elements, differences between mean shifts were 0.32 V off, where 0.25 was allowed and predicting no change gives 0.44. That supports a large change's direction, and not its size. The other quantities are unchecked. No measured shift was compared for Ra.", "limits": "There is no silicon channel, gate metal or fixed charge, and the layer was put at the interface by hand. The potentials have no explicit long-range electrostatics. PET-MAD's energies favour large dipoles more than r²SCAN's do, so it probably exaggerates differences between layers. The slab's free faces can set its gap. The melt's height is fixed by an assumed volume for each oxide, which the added thickness mostly repeats.", "note": "This is one small glass. Its step scatters from glass to glass by 0.6 to 1.2 V, depending on the layer, so only the mean of many is a prediction. A state's shares are as the DFT code divides it among the atoms, and another division would give other shares.", "zero_of_the_shifts": "The blank only adds HfO₂ to HfO₂, which should shift nothing, yet its vacuum step lies 0.26 ± 0.05 V from that of the stack with no layer, for an unknown cause. So the zero of these shifts is unsure by about that much, and those from the blank were mostly more negative than the measured ones.", "threshold_shift_of_all_cells_V": {"mean": -1.057, "standard_error": 0.083, "cells": 127, "mean_from_the_stack_with_no_layer": -0.793}, "r2SCAN": {"vacuum_step_hafnia_less_silica_eV": -0.247, "slab_gap_eV": 3.393, "highest_filled_state_shares": {"O": 0.92, "Si": 0.0, "Hf": 0.03, "Ra": 0.05}, "lowest_empty_state_shares": {"O": 0.58, "Si": 0.39, "Hf": 0.0, "Ra": 0.03}, "threshold_shift_V": -1.697, "largest_force_left_eV_per_angstrom": 0.096, "dopants": {"Ra": {"effective_coordination_number": 6.26, "oxygen_bond_angstrom": 2.836, "share_of_its_oxygens_on_Si": 0.35, "share_of_its_oxygens_on_Hf": 0.71}}, "Si_O_Si_bridges": 44, "oxygens_on_one_Si": 7, "O_O_bonds": 0}, "structure_from_the_learned_potentials": {"cell_angstrom": [10.5, 10.5, 30.0], "elements": "O O O O O Si Si O Si Si Si Si O O O O O O Si O O O Si O Si Si O Si Si O O O O O O Si O O O O Si O O O O Si Si Si O O O Si Si Si O O O O O O O Si O O O Si O O Si Si O O Hf Hf O Hf Hf O Hf O O O O O Hf O O O O Hf O O Hf Hf Hf Hf Hf O Hf O O Hf Hf O O O O O O O O Hf O O Hf O Hf O O O O O Hf O O Hf O O O O O Hf O O O O Hf O Hf O O O Hf O O Ra O Ra Ra O Ra Ra O O Ra Ra Ra O O O", "tags": "1110001010101101001111000100110001011100111010110101001111011100011100002121211222111211111221211111222121112222222222212111111221222111211212221111111111111111", "positions_angstrom": [[7.589, 0.635, 9.78], [1.133, 8.245, 9.303], [1.139, 8.636, 11.914], [3.056, 2.138, 5.212], [9.836, 2.84, 7.504], [6.588, 8.017, 8.461], [0.209, 8.261, 10.605], [6.633, 6.939, 7.257], [2.74, 8.242, 9.201], [5.746, 5.693, 6.769], [6.824, 4.877, 13.188], [9.728, 3.36, 5.95], [9.547, 9.385, 10.34], [8.444, 4.565, 12.997], [7.892, 8.933, 8.307], [2.553, 2.824, 10.892], [4.562, 0.267, 6.379], [6.863, 2.815, 7.445], [7.26, 6.219, 10.685], [9.526, 5.163, 15.283], [6.348, 1.405, 12.058], [6.304, 7.134, 9.764], [1.737, 2.535, 6.045], [1.404, 1.349, 7.122], [3.181, 6.99, 6.625], [10.076, 5.448, 9.788], [0.522, 5.616, 8.454], [4.098, 9.515, 7.246], [7.85, 7.598, 13.268], [3.306, 8.834, 13.415], [2.936, 9.624, 8.397], [5.341, 8.984, 8.135], [10.031, 4.957, 6.075], [0.787, 2.208, 12.323], [1.696, 6.51, 6.224], [0.906, 2.723, 10.738], [3.414, 8.276, 10.68], [2.703, 6.44, 12.333], [3.284, 7.019, 8.259], [5.412, 4.876, 8.13], [2.462, 2.508, 12.534], [0.482, 1.623, 9.643], [6.423, 5.138, 11.595], [1.871, 3.975, 6.814], [8.42, 5.48, 9.767], [6.883, 3.196, 5.85], [2.104, 5.366, 13.381], [9.61, 5.442, 13.721], [3.531, 8.483, 6.123], [9.361, 7.066, 13.599], [0.426, 2.668, 5.09], [2.733, 8.06, 12.151], [5.512, 3.273, 8.245], [0.095, 1.511, 8.077], [10.314, 6.71, 10.783], [6.057, 3.954, 14.215], [0.539, 5.11, 13.07], [2.301, 6.092, 17.568], [6.562, 4.777, 5.72], [3.093, 1.333, 13.378], [7.562, 8.97, 13.979], [8.676, 10.063, 9.128], [9.449, 0.382, 7.979], [4.343, 6.039, 6.045], [8.344, 2.953, 5.242], [6.551, 1.548, 10.551], [5.711, 2.624, 9.74], [7.776, 7.413, 11.668], [0.892, 5.282, 6.915], [4.426, 1.811, 6.003], [4.299, 2.592, 7.426], [5.72, 2.302, 5.155], [7.432, 1.774, 24.48], [7.364, 2.944, 20.714], [2.179, 0.631, 24.9], [0.342, 8.207, 20.82], [3.932, 1.781, 24.48], [0.892, 1.367, 19.73], [0.965, 2.359, 17.726], [2.176, 5.884, 24.908], [0.429, 3.034, 22.901], [9.179, 8.324, 24.849], [5.752, 9.543, 21.293], [9.039, 1.763, 20.755], [5.892, 5.578, 19.488], [5.684, 0.63, 24.903], [0.831, 6.46, 20.004], [2.244, 9.054, 21.104], [0.022, 9.148, 19.034], [9.443, 0.325, 19.421], [3.83, 6.421, 19.768], [0.427, 5.56, 23.093], [3.927, 7.034, 24.478], [0.754, 5.89, 16.329], [9.18, 9.692, 23.371], [5.93, 10.437, 18.13], [7.464, 8.305, 20.704], [5.436, 5.074, 17.614], [9.277, 5.629, 19.576], [9.602, 1.36, 17.683], [9.177, 5.882, 24.91], [0.428, 1.777, 24.481], [5.681, 9.695, 23.375], [5.864, 7.07, 20.958], [5.679, 5.886, 24.907], [0.991, 3.754, 16.374], [5.854, 9.007, 16.752], [4.365, 9.586, 19.133], [7.432, 0.309, 23.082], [5.679, 3.073, 24.855], [9.18, 3.069, 24.863], [2.178, 9.698, 23.371], [2.176, 8.326, 24.843], [0.428, 8.286, 22.89], [7.43, 7.031, 24.48], [0.428, 0.312, 23.085], [9.179, 4.441, 23.388], [7.439, 3.032, 22.902], [5.675, 8.327, 24.849], [2.0, 1.019, 16.675], [3.93, 8.286, 22.891], [0.063, 4.061, 10.464], [2.275, 5.156, 19.35], [9.758, 6.088, 17.712], [9.093, 7.075, 20.991], [0.28, 2.965, 20.847], [5.739, 4.192, 21.055], [7.434, 8.281, 22.893], [3.928, 5.559, 23.094], [6.816, 6.425, 13.877], [3.933, 0.312, 23.087], [5.679, 4.447, 23.385], [2.181, 3.072, 24.855], [7.69, 9.71, 19.0], [9.191, 4.267, 21.264], [2.037, 4.07, 21.179], [0.427, 7.033, 24.477], [0.206, 4.009, 19.115], [4.204, 8.28, 20.768], [9.178, 0.626, 24.901], [9.211, 9.579, 21.229], [7.431, 5.558, 23.094], [2.176, 4.445, 23.384], [3.931, 3.034, 22.898], [2.745, 3.306, 18.551], [4.762, 6.742, 15.831], [2.346, 5.854, 14.88], [3.828, 1.771, 20.489], [7.822, 3.406, 16.616], [6.368, 1.635, 19.597], [0.983, 10.234, 14.215], [3.806, 3.092, 16.065], [7.656, 4.284, 19.204], [0.614, 7.904, 15.93], [2.162, 9.092, 17.662], [8.516, 8.157, 16.728], [5.467, 0.068, 14.127], [2.841, 3.919, 13.258], [5.716, 1.338, 16.743], [7.475, 6.866, 19.067]]}, "structure_after_r2SCAN": {"cell_angstrom": [10.5, 10.5, 30.0], "elements": "O O O O O Si Si O Si Si Si Si O O O O O O Si O O O Si O Si Si O Si Si O O O O O O Si O O O O Si O O O O Si Si Si O O O Si Si Si O O O O O O O Si O O O Si O O Si Si O O Hf Hf O Hf Hf O Hf O O O O O Hf O O O O Hf O O Hf Hf Hf Hf Hf O Hf O O Hf Hf O O O O O O O O Hf O O Hf O Hf O O O O O Hf O O Hf O O O O O Hf O O O O Hf O Hf O O O Hf O O Ra O Ra Ra O Ra Ra O O Ra Ra Ra O O O", "tags": "1110001010101101001111000100110001011100111010110101001111011100011100002121211222111211111221211111222121112222222222212111111221222111211212221111111111111111", "positions_angstrom": [[7.576, 0.627, 9.785], [1.137, 8.256, 9.28], [1.185, 8.741, 11.888], [3.056, 2.138, 5.212], [9.836, 2.84, 7.504], [6.588, 8.017, 8.461], [0.253, 8.306, 10.618], [6.633, 6.939, 7.257], [2.741, 8.243, 9.209], [5.746, 5.693, 6.769], [6.872, 5.291, 13.361], [9.728, 3.36, 5.95], [9.586, 9.413, 10.309], [8.456, 4.841, 13.252], [7.892, 8.933, 8.307], [2.601, 2.822, 10.846], [4.562, 0.267, 6.379], [6.863, 2.815, 7.445], [7.345, 6.362, 10.76], [9.572, 5.579, 15.5], [6.367, 1.453, 12.086], [6.339, 7.168, 9.784], [1.737, 2.535, 6.045], [1.404, 1.349, 7.122], [3.181, 6.99, 6.625], [10.123, 5.484, 9.836], [0.522, 5.616, 8.454], [4.098, 9.515, 7.246], [8.053, 7.934, 13.218], [3.385, 8.874, 13.382], [2.936, 9.624, 8.397], [5.341, 8.984, 8.135], [10.031, 4.957, 6.075], [0.861, 2.236, 12.32], [1.696, 6.51, 6.224], [0.956, 2.74, 10.747], [3.433, 8.277, 10.664], [2.635, 6.5, 12.321], [3.284, 7.019, 8.259], [5.412, 4.876, 8.13], [2.542, 2.551, 12.508], [0.478, 1.668, 9.635], [6.498, 5.38, 11.744], [1.871, 3.975, 6.814], [8.468, 5.559, 9.831], [6.883, 3.196, 5.85], [2.164, 5.431, 13.44], [9.671, 5.699, 13.918], [3.531, 8.483, 6.123], [9.511, 7.304, 13.59], [0.426, 2.668, 5.09], [2.751, 8.111, 12.154], [5.512, 3.273, 8.245], [0.095, 1.511, 8.077], [10.413, 6.74, 10.813], [6.002, 4.517, 14.423], [0.565, 5.193, 13.293], [2.587, 6.259, 17.635], [6.562, 4.777, 5.72], [3.22, 1.428, 13.373], [7.905, 9.389, 13.78], [8.667, 10.069, 9.136], [9.449, 0.382, 7.979], [4.343, 6.039, 6.045], [8.344, 2.953, 5.242], [6.563, 1.56, 10.582], [5.732, 2.62, 9.723], [7.928, 7.613, 11.618], [0.892, 5.282, 6.915], [4.426, 1.811, 6.003], [4.299, 2.592, 7.426], [5.72, 2.302, 5.155], [7.785, 1.897, 24.586], [7.71, 3.085, 20.811], [2.532, 0.754, 25.005], [0.691, 8.384, 20.908], [4.284, 1.904, 24.585], [1.206, 1.538, 19.79], [1.217, 2.52, 17.789], [2.529, 6.007, 25.013], [0.781, 3.157, 23.007], [9.532, 8.447, 24.955], [6.089, 9.696, 21.397], [9.384, 1.919, 20.87], [6.234, 5.73, 19.64], [6.036, 0.753, 25.009], [1.205, 6.631, 20.146], [2.589, 9.237, 21.241], [0.36, 9.336, 19.145], [9.744, 0.488, 19.506], [4.152, 6.582, 19.887], [0.779, 5.682, 23.198], [4.279, 7.157, 24.583], [1.006, 6.051, 16.426], [9.532, 9.815, 23.476], [6.226, 10.574, 18.209], [7.805, 8.464, 20.794], [5.764, 5.229, 17.793], [9.623, 5.801, 19.698], [9.806, 1.604, 17.83], [9.529, 6.005, 25.016], [0.781, 1.9, 24.586], [6.033, 9.818, 23.48], [6.192, 7.244, 21.071], [6.031, 6.009, 25.012], [1.103, 3.933, 16.443], [6.12, 9.175, 16.805], [4.665, 9.766, 19.233], [7.784, 0.432, 23.188], [6.031, 3.196, 24.96], [9.533, 3.192, 24.968], [2.531, 9.821, 23.477], [2.528, 8.448, 24.949], [0.781, 8.408, 22.996], [7.782, 7.154, 24.585], [0.781, 0.435, 23.19], [9.531, 4.564, 23.494], [7.791, 3.155, 23.007], [6.028, 8.45, 24.955], [2.141, 1.166, 16.68], [4.282, 8.409, 22.997], [0.116, 4.092, 10.492], [2.603, 5.301, 19.422], [10.157, 6.347, 17.9], [9.447, 7.251, 21.104], [0.624, 3.121, 20.937], [6.088, 4.327, 21.196], [7.786, 8.404, 22.999], [4.281, 5.682, 23.2], [6.923, 6.895, 13.889], [4.285, 0.435, 23.193], [6.032, 4.57, 23.49], [2.534, 3.195, 24.96], [8.0, 9.853, 19.066], [9.55, 4.421, 21.392], [2.396, 4.199, 21.27], [0.78, 7.156, 24.582], [0.543, 4.2, 19.243], [4.528, 8.449, 20.86], [9.53, 0.749, 25.006], [9.542, 9.742, 21.338], [7.784, 5.681, 23.199], [2.529, 4.568, 23.489], [4.284, 3.157, 23.003], [3.006, 3.467, 18.562], [4.899, 6.857, 15.981], [2.58, 5.869, 14.913], [4.132, 1.947, 20.596], [7.906, 3.548, 16.82], [6.733, 1.796, 19.688], [1.102, 10.294, 14.281], [3.94, 3.262, 15.96], [8.005, 4.446, 19.34], [0.895, 8.041, 15.943], [2.479, 9.225, 17.752], [8.759, 8.222, 16.782], [5.57, 0.078, 14.276], [2.866, 3.99, 13.179], [5.959, 1.477, 16.839], [7.816, 7.02, 19.206]]}, "run_times": ["melt and quench of 2 cells with the learned potential PET-MAD, 64 runs (160 atoms): 1,939 to 7,159 s each on 4 vCPUs (AMD EPYC, Intel Xeon).", "r²SCAN relaxation, 127 runs (160 atoms): 325 to 2,593 s each on 16 vCPUs (AMD EPYC, Intel Xeon).", "HSE06 single point, 4 runs (160 atoms): 514 to 801 s each on 16 vCPUs (AMD EPYC, Intel Xeon)."]}